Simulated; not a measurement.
{"formula": "CeSn3", "space_group": "Pm-3m", "property": "relaxed structure and ground state", "method": {"name": "BLYP", "program": "dft", "in_general": "The crystal is relaxed with density functional theory in a plane-wave PAW code, using BLYP, a GGA functional, with spin. DFT starts from a learned potential's guess (PET-MAD or PET-OMat) where that lies near the starting structure, and from the starting structure too where the guess goes far. A few collinear magnetic orders are tried wherever a moment survives, and the relaxation keeps the starting symmetry unless such an order lowers it. All this is at 0 K, for perfectly ordered crystals, without zero-point energy, spin–orbit coupling, a Hubbard U or long-range dispersion forces."}, "notes": ["Ce's 4f electrons are in the valence. Functionals often place such levels poorly, and we haven't tested BLYP on them."], "values": {"volume_Å3_per_atom": 28.93, "density_g_per_cm3": 7.12, "formation_energy_eV_per_atom": -0.357, "band_gap_eV": 0.0, "magnetic_order": "antiferromagnetic", "net_spin_moment_μB_per_formula_unit": 0.0, "largest_atomic_spin_moment_μB": 0.91}, "structure": {"cell": {"a": 4.873}, "sites": [["Ce", "1a", 0, 0, 0], ["Sn", "3c", 0, 0.5, 0.5]], "relaxed_in": "BLYP", "starting_structure": "a measured one from the Crystallography Open Database", "before_relaxation": {"space_group": "Pm-3m", "cell": {"a": 4.711}, "sites": [["Ce", "1a", 0, 0, 0], ["Sn", "3c", 0, 0.5, 0.5]]}}, "measured": ["Measured at an unlisted temperature: a = 4.711 Å (Wyckoff, The Structure of Crystals, supplement to the second edition, 1935; COD 5910151). Cells that old were often given in kX units, and so may be 0.2% too short. The relaxed volume is 10.7% larger."], "notes_on_the_results": {"notes": ["Relaxed CeSn₃: space group Pm-3m, 4 atoms in the primitive cell, 28.93 Å³ per atom, 7.12 g/cm³", "Neighbours: Ce has 12 Sn at 3.45 Å [cuboctahedron]. Sn has 4 Ce at 3.45 Å and 8 Sn at 3.45 Å [cuboctahedron].", "Formation energy: −0.357 eV per atom, from fcc Ce (space group Fm-3m) and grey Sn (space group Fd-3m).", "Magnetism: antiferromagnetic, with no net moment. Spins are opposed in all of the Ce–Ce pairs at 4.87 Å and in none at 6.89 Å. The spins form alternating (111) layers, 2.8 Å apart. The moments within atomic spheres, whose radii are about 0.4 of each atom's shortest bond and so grow with it, are Ce ±0.91 μB. A first search missed these moments, which only some starts reach. DFT often gives such a metal moments that the real one lacks, so these may not be real.", "This is the lowest state found from five collinear starts. On the structure relaxed from parallel spins, rougher runs with fewer k-points give the states these energies in meV per Ce, by the share of Ce–Ce pairs that are opposed: this order (all at 4.86 Å), −51; parallel, −38; 2/3 at 4.86 Å, −34; 1/3 at 4.86 Å, −21; no moments, 0. With each relaxed and with the full k-points, this state lies 19.2 meV per Ce below parallel spins.", "Band gap (BLYP): none, so it is a metal. The density of states at the Fermi level, averaged over about 0.1 eV, is 1.11 per eV per atom."]}, "run_times": {"this_calculation": ["BLYP single point, 11 runs: from 4 s (4 atoms, 250 k-points, light settings) to 94 s (8 atoms, 1,024 k-points, spin-polarised) on 4 vCPUs (Intel Xeon), summing to 6.2 min.", "BLYP single point, 2 runs (8 atoms, spin-polarised): 33 s (250 k-points, light settings) and 35 s (1,024 k-points) on 16 vCPUs.", "BLYP relaxation, 5 runs: from 23 s (4 atoms, 500 k-points, 5 steps) to 57 s (8 atoms, 6×6×6 k-mesh, spin-polarised, 4 steps) on 4 vCPUs (Intel Xeon), summing to 3.5 min.", "BLYP relaxation, 2 runs (4 atoms, 2,048 k-points, spin-polarised): 30 s (4 steps) and 90 s (3 steps) on 16 vCPUs.", "BLYP single point with band energies, 2 runs (8 atoms, 1,024 k-points, bands at 45 k-points, spin-polarised): 39 to 61 s each on 16 vCPUs (Intel Xeon).", "Together these used 1.9 vCPU-hours."]}}